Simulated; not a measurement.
{"title": "The residual resistivity of NiSi2 (fluorite) with Pt on sites of Ni, 2.9 for each 100 of all its sites, which is 9% of its Ni sites", "composition, at.%": {"Ni": 30.4, "Si": 66.7, "Pt": 2.9}, "the perfect crystal": "NiSi2 (fluorite), Fm-3m (225)", "series": ["The residual resistivity of NiSi2 (fluorite) with Pt on sites of Ni", "The residual resistivity of NiSi2 (fluorite) with defects, about 3 for each 100 of all the crystal's sites", "The residual resistivity of silicides with Pt on sites of the other element, about 3 for each 100 of all the crystal's sites"], "method": "The Kubo–Greenwood formula, summed by our own script on the levels and velocities of plane-wave PAW DFT in VASP 6.6.1, in r²SCAN, PBEsol and LDA, all on structures that PBEsol relaxed at 400 eV on 2×2×2 k-points. Each method has one self-consistent run on each cell, on 8 other inequivalent k-points, at 400 eV, with a Gaussian smearing of 0.1 eV and the PBE PAW datasets Si, Ni and Pt. These cells have no spin, since PBEsol, begun with parallel moments, had kept none over 0.15 μB by the end of its relaxation, though its iterations can lose weak ones. A periodic cell conducts perfectly by itself, so each one's conductivity, as a mean over directions, was summed with an added scattering rate η of 0.1 to 0.5 eV (a Lorentzian's half width), and fitted to 1/(ρ + aη) + cη. The result is the cells' mean ρ, and the extrapolation is our own. The atoms are at rest, so it leaves out phonons, as well as grain boundaries, surfaces, spin–orbit coupling and localisation beyond the cell.", "structures found by": "Three supercells of different shapes each had 69 Ni and 138 Si sites. In each, 6 random Ni atoms were replaced by Pt. Each cell was shaken and relaxed on the learned potential PET-MAD, and PBEsol then relaxed its atoms and its cell. The disorder is frozen in, and wasn't annealed. We didn't calculate whether the crystal would hold so much, or would hold it in this form, so a real film may instead have other defects, clusters or a second phase.", "our tests": "We compared about 680 of our results with about 3 defects for each 100 sites, in PBEsol, with the dilute limit by another method and program, which they needn't match exactly. In hosts with ample carriers, about 530 defects with no spin gave a median of 0.99 times that limit, with four fifths between 0.78 and 1.22 times, and all between 0.3 and 2.5. Another 70 weak scatterers, whose limit is under 5 µΩ·cm, gave 0.8 to 2.3 times, and 34 that were run with spin 0.2 to 1.9. In semimetals and other hosts with few carriers, 46 gave 0.1 to 3.3 times. That leaves out the cases that we call unresolved and ten whose guests lay in another place, and no larger amount was compared. The functionals share these errors, so their spread is no bound on them.", "lab check": "This method narrowly passed its lab check on crystals. r²SCAN (or PBEsol, for three with moments) was off by a factor of 1.32 on average, where our limit for passing is 1.35, against the measured residual resistivities of 21 crystals with 2 to 26% of vacancies or solutes. It gave 0.6 to 1.3 times the measured value, but 3.5 times for one nitride whose perfect crystal is unstable. It put in the right order all ten pairs that differ only in amount, and whose measured values differ by over 20%. None had interstitials or exchanged atoms, and none was of NiAl, TiN, Ru, Mo, Rh or Ir.", "doubts": ["Some of these results are doubtful; see the notes after them."], "results": {"PBEsol": {"the same for the perfect crystal, which should give zero, µΩ·cm": 0.9, "states at the Fermi level, per eV and atom": 0.3, "the perfect crystal's states there": 0.31}, "LDA": {"the same for the perfect crystal, which should give zero, µΩ·cm": 0.8, "states at the Fermi level, per eV and atom": 0.3, "the perfect crystal's states there": 0.31}}, "the methods' range, as % of their mean": 22, "the resistivity over the number of defects for each 100 of all the sites, µΩ·cm": {"PBEsol": 4.4, "LDA": 4.2}, "each element's rough share of the states at the Fermi level within the atoms' spheres, in r²SCAN, %": {"Ni": 62, "Si": 35, "Pt": 3}, "the relaxed cells, in PBEsol": {"density, g/cm³": 5.27, "the perfect crystal's density, g/cm³": 4.87, "swelling over the perfect crystal with as many sites, % by volume (unsure by 0.5 points or more)": 1.9, "the largest principal strain of any cell against the perfect crystal, at equal volumes, % (unsure by up to 2 points)": 0.6, "rms move of the atoms from their sites, Å": 0.07, "shortest and typical distance from an atom of the first element to the nearest of the second, Å": {"Pt–Pt": [3.86, 3.9], "Pt–Ni": [3.8, 3.82], "Pt–Si": [2.43, 2.45], "Ni–Ni": [3.73, 3.79], "Ni–Si": [2.31, 2.32], "Si–Si": [2.53, 2.64]}}, "the first cell": {"vectors, Å": [[5.403, -8.116, 8.12], [-10.873, -8.174, -2.721], [8.122, -8.138, -10.861]], "atoms, Å": [["Si", 1.35, -14.87, -9.43], ["Si", 4.04, -12.19, -6.77], ["Si", 4.05, -12.18, -9.5], ["Si", 6.75, -9.5, -6.77], ["Si", 6.74, -9.5, -9.46], ["Si", -1.47, -14.88, -9.42], ["Si", 1.28, -17.65, -6.78], ["Si", 3.97, -14.85, -4.01], ["Si", 3.96, -14.85, -6.85], ["Si", 6.75, -12.19, -4.08], ["Si", 6.74, -12.2, -6.77], ["Si", -1.42, -17.64, -6.78], ["Si", -1.49, -17.72, -9.44], ["Si", 1.3, -14.93, -6.76], ["Si", 3.95, -17.69, -4.01], ["Si", 6.75, -14.91, -1.37], ["Si", 6.81, -14.85, -4.01], ["Si", 9.45, -12.19, -1.36], ["Si", 9.46, -12.2, -4.06], ["Si", 1.3, -17.63, -4.06], ["Si", 6.74, -17.62, -1.37], ["Si", 4.05, -6.78, -6.78], ["Si", 9.45, -14.92, -1.35], ["Si", 1.29, -20.34, -1.37], ["Si", 1.27, -20.36, -4.08], ["Si", 4.02, -17.62, -1.36], ["Si", -1.39, -12.24, -9.49], ["Si", 1.34, -9.5, -6.78], ["Si", -1.4, -14.95, -6.79], ["Si", 1.32, -12.2, -4.08], ["Si", 1.31, -12.2, -6.79], ["Si", 4.05, -9.49, -4.08], ["Si", 4.04, -9.5, -6.78], ["Si", -4.12, -14.94, -6.78], ["Si", -4.12, -14.95, -9.5], ["Si", -1.39, -12.21, -6.77], ["Si", 1.31, -14.93, -4.09], ["Si", 4.05, -12.2, -1.37], ["Si", 4.04, -12.21, -4.09], ["Si", 6.76, -9.48, -1.37], ["Si", 6.74, -9.49, -4.07], ["Si", -1.39, -14.94, -4.08], ["Si", 1.31, -17.65, -1.39], ["Si", 4.05, -14.92, 1.32], ["Si", 4.04, -14.92, -1.38], ["Si", 6.76, -12.2, 1.31], ["Si", 6.75, -12.19, -1.37], ["Si", -1.4, -17.64, -1.39], ["Si", -1.41, -17.66, -4.09], ["Si", 1.32, -14.91, -1.38], ["Si", 6.75, -14.91, 1.32], ["Si", -6.81, -12.25, -6.8], ["Si", 9.46, -12.2, 1.32], ["Si", -4.09, -9.53, -6.81], ["Si", -4.09, -12.25, -6.81], ["Si", -1.37, -9.51, -4.1], ["Si", -1.38, -9.53, -6.82], ["Si", 1.36, -6.79, -4.1], ["Si", -1.38, -12.24, -4.11], ["Si", 1.36, -9.51, -1.38], ["Si", 1.36, -9.52, -4.1], ["Si", 4.06, -6.77, -1.38], ["Si", 4.05, -6.79, -4.09], ["Si", -4.08, -12.26, -4.1], ["Si", -1.38, -14.94, -1.42], ["Si", 1.36, -12.2, 1.32], ["Si", 1.34, -12.23, -1.39], ["Si", 4.05, -9.48, 1.29], ["Si", 4.05, -9.5, -1.38], ["Si", -4.11, -14.94, -1.41], ["Si", -4.11, -14.95, -4.1], ["Si", -1.36, -12.21, -1.41], ["Si", 1.33, -14.92, 1.31], ["Si", 4.11, -12.13, 3.96], ["Si", 4.04, -12.2, 1.31], ["Si", 6.7, -9.54, 3.97], ["Si", 6.76, -9.49, 1.31], ["Si", -1.33, -14.86, 1.24], ["Si", 1.35, -4.08, -4.09], ["Si", -6.74, -9.62, -4.03], ["Si", -1.33, -17.73, 1.24], ["Si", -4.13, -6.87, -4.17], ["Si", -4.08, -9.53, -4.12], ["Si", -1.23, -6.8, -1.37], ["Si", -1.3, -6.87, -4.17], ["Si", 1.36, -4.08, -1.39], ["Si", -4.1, -12.23, -1.42], ["Si", -1.27, -9.58, 1.41], ["Si", -1.31, -9.58, -1.46], ["Si", 1.36, -6.78, 1.33], ["Si", 1.36, -6.78, -1.39], ["Si", -6.82, -12.27, -1.37], ["Si", -6.81, -12.26, -4.11], ["Si", -4.13, -9.58, -1.44], ["Si", -1.39, -12.22, 1.29], ["Si", 1.35, -9.5, 4.06], ["Si", 1.35, -9.48, 1.3], ["Si", 3.99, -6.84, 3.99], ["Si", 4.04, -6.77, 1.31], ["Si", -4.01, -12.19, 1.25], ["Si", -1.34, -14.84, 4.09], ["Si", -4.12, -4.01, -1.28], ["Si", 1.27, -12.12, 3.95], ["Si", 4.04, -9.48, 6.76], ["Si", 4.04, -9.48, 4.04], ["Si", -4.11, -14.93, 4.19], ["Si", -4.11, -14.93, 1.17], ["Si", -1.38, -12.21, 4.06], ["Si", 1.29, -1.42, -1.3], ["Si", -6.74, -6.74, -1.4], ["Si", -6.76, -9.59, -1.45], ["Si", 3.97, -14.87, -9.43], ["Si", -4.21, -6.8, -1.35], ["Si", 6.75, -12.21, -9.51], ["Si", -1.31, -4.01, -1.3], ["Si", -9.59, -9.62, -1.41], ["Si", -4.17, -9.58, 1.41], ["Si", 6.82, -14.85, -6.85], ["Si", -1.3, -6.71, 1.41], ["Si", 9.47, -12.2, -6.79], ["Si", 1.34, -4.07, 1.36], ["Si", 1.36, -17.72, -9.45], ["Si", 4.08, -20.29, -6.73], ["Si", 6.8, -17.69, -4.01], ["Si", -1.31, -9.54, 3.99], ["Si", 9.46, -14.91, -4.08], ["Si", 1.35, -6.77, 4.07], ["Si", 1.22, -20.31, -6.71], ["Si", -6.91, -12.17, 1.27], ["Si", 3.97, -17.71, -6.84], ["Si", 6.72, -20.31, -4.07], ["Si", 4.06, -9.49, -9.46], ["Si", 9.45, -17.63, -4.09], ["Si", 12.15, -14.9, -1.34], ["Si", 12.09, -14.97, -4.03], ["Si", 4.01, -20.34, -4.06], ["Si", -1.48, -14.88, -12.26], ["Si", 1.31, -12.21, -9.46], ["Ni", 2.66, -13.53, -10.82], ["Ni", 5.41, -10.83, -10.84], ["Ni", -0.08, -19.0, -8.13], ["Ni", 2.64, -16.3, -8.12], ["Ni", 5.39, -13.52, -8.15], ["Ni", 8.09, -10.89, -8.13], ["Ni", 2.64, -19.0, -5.41], ["Ni", 8.14, -13.54, -5.43], ["Ni", 5.37, -19.0, -2.69], ["Ni", 8.13, -16.27, -2.7], ["Ni", 10.78, -13.57, -2.69], ["Ni", -2.78, -13.57, -10.86], ["Ni", -2.79, -16.3, -8.13], ["Ni", -0.05, -13.57, -8.1], ["Ni", 2.69, -10.86, -8.14], ["Ni", 5.41, -8.14, -8.11], ["Ni", -0.05, -16.3, -5.44], ["Ni", 2.65, -13.54, -5.44], ["Ni", 5.4, -10.85, -5.42], ["Ni", -0.06, -19.0, -2.73], ["Ni", 2.65, -16.27, -2.71], ["Ni", 5.4, -13.54, -2.71], ["Ni", 8.11, -10.84, -2.73], ["Ni", 5.39, -16.27, -0.03], ["Ni", 8.11, -13.56, -0.03], ["Ni", -5.47, -13.59, -8.15], ["Ni", -2.74, -10.89, -8.16], ["Ni", -2.74, -13.6, -5.45], ["Ni", -0.03, -10.85, -5.44], ["Ni", 2.7, -8.14, -5.44], ["Ni", -2.76, -16.3, -2.74], ["Ni", -0.02, -13.57, -2.75], ["Ni", 2.7, -10.86, -2.73], ["Ni", 5.4, -8.13, -2.72], ["Ni", -0.02, -16.29, -0.05], ["Ni", 2.69, -13.57, -0.02], ["Ni", 5.4, -10.84, -0.03], ["Ni", 5.42, -13.55, 2.65], ["Ni", 8.11, -10.86, 2.66], ["Ni", -5.42, -10.92, -5.45], ["Ni", -2.73, -8.18, -5.48], ["Ni", -5.46, -13.59, -2.74], ["Ni", -2.73, -10.88, -2.77], ["Ni", 0.03, -8.17, -2.76], ["Ni", 2.69, -5.42, -2.74], ["Ni", -2.72, -13.56, -0.1], ["Ni", 0.01, -10.88, -0.03], ["Ni", 2.69, -8.12, -0.05], ["Ni", -0.04, -13.53, 2.65], ["Ni", 2.7, -10.8, 2.65], ["Ni", 5.38, -8.14, 2.64], ["Ni", 5.4, -10.83, 5.4], ["Ni", -8.17, -10.94, -2.73], ["Ni", -5.44, -8.18, -2.76], ["Ni", -5.46, -10.9, -0.05], ["Ni", 0.03, -5.41, 0.0], ["Ni", -2.71, -10.9, 2.69], ["Ni", 0.05, -8.13, 2.7], ["Ni", 2.68, -5.43, 2.69], ["Ni", -2.72, -13.52, 5.45], ["Ni", -0.03, -10.85, 5.41], ["Ni", 2.67, -8.16, 5.41], ["Ni", 8.07, -8.16, -10.82], ["Pt", -0.05, -16.31, -10.88], ["Pt", 5.39, -16.27, -5.44], ["Pt", -2.73, -16.3, 2.68], ["Pt", -2.73, -5.43, -2.75], ["Pt", -2.73, -8.18, 0.03], ["Pt", -5.49, -13.55, 2.7]]}, "notes_on_the_results": {"doubts": ["In r²SCAN and PBEsol a higher range of η moves the value by over 20%.", "The perfect crystal should give zero, but gives 1.5 µΩ·cm in r²SCAN, as the fit can take low transitions between a crystal's own bands for scattering. This value may be too high by about as much."]}, "run_times": ["relaxations with the learned potential PET-MAD, and not DFT, 4 runs (207 atoms): 50 to 58 s each on 4 vCPUs (AMD EPYC).", "PBEsol test for moments, in VASP, 4 runs (207 atoms): 1,473 to 2,112 s each on 32 vCPUs (AMD EPYC, Intel Xeon).", "PBEsol relaxation, in VASP, 4 runs (207 atoms): 783 to 1,700 s each on 32 vCPUs (AMD EPYC).", "r²SCAN single point with optical matrix elements, in VASP, 6 runs (207 atoms): 1,593 to 4,028 s each on 32 vCPUs (AMD EPYC).", "PBEsol single point with optical matrix elements, in VASP, 6 runs (207 atoms): 1,298 to 1,730 s each on 32 vCPUs (AMD EPYC, Intel Xeon).", "LDA single point with optical matrix elements, in VASP, 6 runs (207 atoms): 1,118 to 2,699 s each on 32 vCPUs (AMD EPYC)."]}